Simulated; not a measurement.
{"formula": "Y2NiPd", "space_group": "Pmc2_1", "property": "orbital make-up of the electronic states", "method": {"name": "r²SCAN, with Löwdin's projections of the states", "program": "our DFT code", "known_error": "In our tests on 61 crystals, our DFT code and VASP agreed within 0.05 eV on a centre and 1 point on a share nine times in ten, but another choice of orbitals often changes a share by 10 to 60% of itself, and typically moves a centre by 0.1 eV, or by 0.3 for an early metal's d and 0.7 for a metal's p."}, "notes": ["Our DFT code projects the states on free atoms' orbitals, made orthogonal by Löwdin's method, and our own script averages over energy, so counts and shares are approximate.", "A shell's centre is the mean energy of the middle 80% of its filled states, over all its element's atoms, and its marks are the means around their 10% and 90% points. Its count includes its share of the bonds, so a formally empty shell has one too.", "Energies are from the Fermi level, and states are counted down to −12 eV, or −17 for Y 4d. A shell may have gaps between its marks, so its centre is a mean and needn't be a level. Weight in a distant band can pull a mark far out, and the centre too.", "Densities of states are of both spins, and are converged to about 5%, except beside narrow peaks and in dips. Those at the Fermi level are averaged over about 0.1 eV, so beside a steep edge they take in its tail.", "The rest of the states lies in shells that aren't named, such as most elements' outer s, or in no orbital, as between the atoms. Most metals' empty p shells aren't projected on, so their neighbours' counts and shares take in part of that weight.", "The d shell of Y is wide enough to take in part of the neighbours' states, so its weight in the filled states and at the Fermi level can be too high."], "caution": "The crystal's structure or ground state is in some doubt; see the notes after the results.", "values": {"filled_shells": {"Y 4d": {"electrons_per_atom": 2.0, "centre_eV": -2.07, "lower_mark_eV": -4.1, "upper_mark_eV": -0.3}, "Ni 3d": {"electrons_per_atom": 8.9, "centre_eV": -1.61, "lower_mark_eV": -2.5, "upper_mark_eV": -1.2}, "Pd 4d": {"electrons_per_atom": 9.3, "centre_eV": -3.65, "lower_mark_eV": -4.2, "upper_mark_eV": -2.4}}, "states_at_the_fermi_level_per_eV_per_atom": 0.71, "mean_states_per_eV_per_atom_in_ranges_from_the_fermi_level": {"−1.5 to 0 eV": 1.04, "−0.3 to 0 eV": 0.61, "0 to 0.3 eV": 0.71, "0 to 1.5 eV": 0.85}, "shares_at_the_fermi_level_percent": {"Y 4d": 62, "Ni 3d": 11, "Pd 4d": 4, "the rest": 24}, "states_at_the_fermi_level_per_eV_per_atom_of_its_element": {"Y 4d": 0.88, "Ni 3d": 0.32, "Pd 4d": 0.1}}, "structure": {"cell": {"a": 4.379, "b": 5.488, "c": 7.056}, "sites": [["Y", "2a", 0, 0.1191, 0], ["Y", "2b", 0.5, 0.3913, 0.364], ["Ni", "2a", 0, 0.3892, 0.6407], ["Pd", "2b", 0.5, 0.1124, 0.7174]], "relaxed_in": "r²SCAN", "starting_structure": "a calculated one from the Open Quantum Materials Database"}, "ground_state": {"method": "r²SCAN", "program": "our DFT code", "energy_above_hull_meV_per_atom": 18, "magnetic_order": "none"}, "notes_on_the_results": {"notes": ["Within 1.5 eV of the Fermi level the density of states, per eV and atom and averaged over about 0.1 eV, is highest (3.83) at the lower end of that range. Within 1.5 eV of the Fermi level it is lowest (0.35) at −0.90 eV.", "The remaining notes are on the crystal's structure and ground state.", "Another structure of this formula, one from OQMD in space group P2_1/m, lies 7 meV per atom below the crystal."]}, "run_times": {"this_property": ["Our DFT code, r²SCAN single point with density of states (8 atoms, 280 k-points, 1,800-point k-mesh for the density of states): 41 s on 16 vCPUs (AMD EPYC)."]}}